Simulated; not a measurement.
{"formula": "K2CuSb", "space_group": "Cmcm", "property": "effective masses", "method": {"name": "r²SCAN+rVV10 without spin–orbit coupling or phonons, as the bare bands' conductivity masses, averaged over each edge's carriers at 300 K", "program": "The DFT code and BoltzTraP2 26.3.1", "known_error": "In our tests against HSE06 with spin–orbit coupling, r²SCAN's mean masses were 8% off for the electrons of 12 semiconductors and 13% off for the holes of nine, which were mostly too light."}, "notes": ["A carrier's mass is the harmonic mean over directions.", "The distance to the next band is the least at one k-point, among the states within 0.1 eV of the edge.", "Coordinates of k are in the reciprocal axes of the conventional cell.", "The remaining notes are on the crystal's structure and ground state.", "The gap in r²SCAN+rVV10 is typically 20 to 30% too narrow, by our tests."], "structure": {"cell": {"a": 10.451, "b": 7.86, "c": 6.164}, "sites": [["K", "8g", 0.168, 0.3445, 0.25], ["Cu", "4a", 0, 0, 0], ["Sb", "4c", 0, 0.7506, 0.25]], "relaxed_in": "r²SCAN+rVV10", "starting_structure": "a calculated one from the Materials Project"}, "values": {"electron_mass_mₑ": 0.44, "electron_masses_by_direction_mₑ": {"along c": 0.23, "along a": 0.78, "along b": 0.86}, "electron_density_of_states_mass_mₑ": 0.51, "effective_density_of_conduction_states_at_300_K_per_cm3": 9.2e+18, "conduction_bottom_at": "Γ", "distance_to_the_next_conduction_band_eV": 0.36, "hole_mass_mₑ": 1.9, "hole_masses_by_direction_mₑ": {"along c": 1.6, "along a": 2.0, "along b": 2.2}, "hole_density_of_states_mass_mₑ": 1.7, "effective_density_of_valence_states_at_300_K_per_cm3": 5.7e+19, "valence_top_at": "zone-boundary point k = (1, 0, 0)", "distance_to_the_next_valence_band_eV": 0.38}, "ground_state": {"method": "r²SCAN+rVV10", "program": "dft", "energy_above_hull_meV_per_atom": 30, "magnetic_order": "none"}, "run_times": {"this_property": ["r²SCAN+rVV10 single point with band energies (8 atoms, 36 k-points, bands at 45 k-points): 15 s on 4 vCPUs (AMD EPYC).", "r²SCAN+rVV10 single point with band energies, 5 runs (8 atoms, 36 k-points): from 11 s (bands at 191 k-points) to 21 s (bands at 320 k-points) on 16 vCPUs (AMD EPYC), summing to 68 s.", "BoltzTraP2, band interpolation and Boltzmann transport (8 atoms, 7 bands, 700 irreducible k-points): 17 s on 4 vCPUs (Intel Xeon).", "Together these used 20 vCPU-minutes."]}}